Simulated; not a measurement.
{"formula": "Zr4N3", "space_group": "I4/mmm", "property": "optical response and colour of a metal", "method": {"name": "r²SCAN", "program": "dft", "known_error": "In our tests on 21 metals, its reflectance near 633 nm missed the measured one by 4 percentage points in the median, but by 19 to 28 in copper, TiN and AuAl₂, and in an earlier test by 38 in VN."}, "notes": ["The spectrum is that of independent particles, without local fields or spin–orbit coupling. The free electrons' damping isn't calculated, but taken as 0.1 eV. The transitions between bands are smeared by 0.1 eV, and their lifetimes, which would smooth peaks and dips, are left out.", "A reflectance is a flat surface's at normal incidence, and the colour is that of its mirror reflection in daylight. They and ε are means over polarisations. The film is free-standing and has that mean ε, and the sunlight is AM1.5G. The sphere is far smaller than the wavelength, and a value for a range is a mean over photon energy. The dip is the lowest clear local minimum from 390 to 750 nm, and its place is only rough.", "The lowest plasmon is taken as the first energy at which ε₁ rises through zero with an ε₂ under 2, or under 5 if that zero is sharp. The strongest peak of energy loss can lie far higher. Over 8 eV ε₁ often grazes zero, so the plasmon can be many eV wide, and another zero could have counted. Its energy hasn't been tested against measurement."], "caution": "The crystal's structure or ground state is in some doubt; see the notes after the results.", "values": {"unscreened_plasma_energy_of_free_electrons_eV": 4.28, "least_unscreened_plasma_energy_over_polarisations_eV": 4.19, "polarisation_of_plasmon_and_onset": "none, as they are those of the mean ε", "lowest_plasmon_eV": 15.07, "interband_onset_eV": null, "reflectance_percent": {"450 nm": 55, "550 nm": 52, "633 nm": 57, "650 nm": 58}, "permittivity_at_633_nm": {"ε1": -5.2, "ε2": 14}, "dip_in_reflectance": {"wavelength_nm": 490, "reflectance_percent": 48}, "interband_ε2": {"0.5 eV": 51, "0.75 eV": 46, "1 eV": 42, "1.25 eV": 28, "1.5 eV": 22, "2 eV": 14, "3 eV": 8.7, "5 eV": 6.4}, "plasmonic_quality_−ε1/ε2_at_633_nm": 0.36, "colour_CIELAB": {"L*": 78, "a*": 4, "b*": 0, "C*": 4}, "sunlight_absorbed_by_an_opaque_piece_percent": 40, "daylight_through_a_10_nm_film_percent": 32, "width_of_hyperbolic_range_eV": 0.0, "absorption_of_a_small_sphere_in_water_um2_per_um3": {"400 to 700 nm": 21, "700 to 1350 nm": 5.3}, "mean_interband_ε2_from_800_to_2500_nm": 37}, "structure": {"cell": {"a": 4.579, "c": 9.251}, "sites": [["Zr", "4c", 0, 0.5, 0], ["Zr", "4e", 0, 0, 0.2371], ["N", "2a", 0, 0, 0], ["N", "4d", 0, 0.5, 0.25]], "relaxed_in": "r²SCAN", "starting_structure": "a calculated one from the Alexandria database"}, "ground_state": {"method": "r²SCAN", "program": "dft", "energy_above_hull_meV_per_atom": 30, "magnetic_order": "none"}, "notes_on_the_results": {"notes": ["The free electrons' plasma energy is 4.28 eV (4.2 across c and 4.5 along c). The mean ε₁ first rises through zero at 3.99 eV, but with an ε₂ of 4.7 that is too damped to count as a plasmon. With such a loss a zero counts only if its width is under a fifth of its energy, and this one's width is 1.29 eV. The lowest zero that is sharp, or has little loss, is the plasmon at 15.07 eV.", "The mean ε₂ of the transitions between bands is already over 1 at 0.3 eV, the lowest energy that is looked at, so no onset is given. A clear window, in which it stays under 1 just above the plasmon, is looked for only where the plasmon lies under 5 eV.", "At 633 nm, by axis, ε is −2.9 + 14i across c and −9.7 + 14i along c. Depending on the polarisation, it reflects 53% across c and 65% along c, a contrast of 12 points.", "Between 0.5 and 5 eV, a small sphere of it in water absorbs with its most prominent peak at 3.92 eV, where its cross-section for each volume is 60 μm² per μm³ and ε is −0.56 + 5.1i for the polarisation that absorbs most. The sphere's plasmon needs ε₁ near −3.5 and a small ε₂.", "From 2.45 eV to 2.64 eV, ε₁ is negative for one polarisation and positive for another. But to count as hyperbolic it has to be larger in size than ε₂ in both, and no such range is 0.05 eV wide. Within that stretch it comes nearest at 2.56 eV, where ε is 1.6 + 14i across c and −4.3 + 11i along c.", "The remaining notes are on the crystal's structure and ground state.", "Another structure of this formula, one from OQMD in space group C2/m, lies 28 meV per atom below the crystal."]}, "run_times": {"this_property": ["r²SCAN single point with independent-particle optics (7 atoms, 600 k-points, 51 empty bands): 9.1 min on 4 vCPUs (AMD EPYC)."]}}